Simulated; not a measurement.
{"formula": "CaCrB3O7", "space_group": "Cmme", "property": "lattice thermal conductivity", "of": {"temperature_K": 300}, "method": {"name": "the phonons' Boltzmann equation with three-phonon, four-phonon and isotope scattering but none by spins, and wave-like tunnelling between branches, on forces from r²SCAN+U", "program": "The DFT code, phono3py 4.13 and FourPhonon 1.3, with our own scripts for the force constants", "known_error": "In our test of r²SCAN near 300 K on 44 crystals that are bonded in three dimensions, it lay typically 13% above single crystals' measured values and 50% above polycrystals', and one in ten was off by a factor of 2. None of those was a metal or a magnet, or held hydrogen."}, "notes": ["The conductivity is a mean over directions, for the perfect lattice as it is at 0 K, whether or not that survives to this temperature.", "The force constants were fitted to the forces in 58 randomly displaced supercells, with Born charges found by perturbation theory with PBEsol+U, on the crystal as relaxed in that, with a U of 2.8 eV on Cr.", "The forces are those of the ferromagnetic state that was calculated, at 0 K. Heat that the spins carry is left out, and so is their scattering of phonons. That scattering would lower the lattice's part, above all where the spins are disordered. In our test at 300 K, MnF₂, MnO and MnTe, and NiO and Fe₂O₃ with a U, came out at 0.7 to 1.4 times their measured conductivities, but Cr₂O₃ at 3.4 times.", "The strongest bonds set the cubic forces' share, which says little of a loosely held atom.", "The carriers' medians are weighted by the heat that each mode carries, and that of the free path needn't be the product of the other two. These medians follow whichever modes still carry the heat, so more scattering can raise them.", "Branches are counted from the lowest at each wavevector.", "The phonons' mesh has 270 wavevectors, and a listed mode's share of the heat is that of all its equivalent wavevectors together. The modes nearest Γ also stand for the longer waves that the mesh misses, so their shares, and those of the lowest frequencies, depend on the mesh.", "Tunnelling between branches is in the conductivity, and is left out of the shares of the heat and of the medians.", "The crystal is taken as perfectly ordered, and any mixing of its elements on one kind of site, as in a solid solution, would usually lower the conductivity, and greatly if their masses differ widely.", "An element's sites are numbered in the order in which the structure lists them.", "The heat capacity and the diffusivity too are the vibrations' alone.", "Wavevectors q are in the reciprocal axes of the conventional cell.", "The remaining notes are on the crystal's structure and ground state.", "In our tests on oxides, the gap in r²SCAN with a U missed measured ones by 0.5 eV on average, and was about as often too wide as too narrow.", "r²SCAN+U can choose the wrong magnetic order, or give one to a crystal that really has none."], "caution": "The crystal's structure or ground state is in some doubt; see the notes after the results.", "structure": {"cell": {"a": 7.925, "b": 11.839, "c": 4.483}, "sites": [["Ca", "4e", 0.25, 0.25, 0], ["Cr", "4c", 0, 0, 0], ["B", "4b", 0.25, 0, 0.5], ["B", "8m", 0, 0.1386, 0.4568], ["O", "4g", 0, 0.25, 0.3229], ["O", "8m", 0, 0.1373, 0.7671], ["O", "16o", 0.1476, 0.0742, 0.3075]], "relaxed_in": "r²SCAN+U (U = 1 eV on Cr)", "starting_structure": "a guess, made by putting other elements into another crystal's structure, and relaxing or resizing it with learned potentials"}, "values": {"conductivity_W_per_m_K": 10, "conductivity_by_axis_W_per_m_K": {"a": 9.1, "b": 9.6, "c": 12}, "isotopically_pure_conductivity_W_per_m_K": 10, "conductivity_in_100_nm_grains_W_per_m_K": 7.0, "conductivity_by_axis_within_one_100_nm_grain_W_per_m_K": {"a": 7.0, "b": 7.0, "c": 7.2}, "frequency_below_which_heat_is_carried_in_100_nm_grains_cm-1": {"50%": 182, "90%": 520}, "percent_of_heat_by_the_lowest_three_branches_in_100_nm_grains": 35, "lattice_thermal_diffusivity_mm2_per_s": 3.9, "isochoric_heat_capacity_MJ_per_m3_K": 2.66, "heat_carriers": {"median_free_path_nm": 24, "median_speed_km_per_s": 5.0, "median_lifetime_ps": 4.7, "percent_of_heat_capacity_that_carries_half_the_heat": 0.83}, "frequency_below_which_heat_is_carried_cm-1": {"50%": 118, "90%": 468}, "percent_of_heat_by_frequency_cm-1": {"0 to 100": 42, "100 to 200": 28, "200 to 300": 11, "300 to 400": 6, "400 to 500": 5, "500 to 600": 4, "over 600": 4}, "percent_of_heat_by_branch": {"1": 10, "2": 26, "3": 16, "4": 6, "5": 2, "6": 2, "7 to 72": 37}, "modes_that_carry_the_most_heat": [{"branch": 3, "at": "q = (0, 0, 1/9)", "equivalent_wavevectors": 2, "frequency_cm-1": 84, "speed_km_per_s": 9.9, "lifetime_ps": 35, "percent_of_heat": 8.8}, {"branch": 2, "at": "q = (0, 1/3, 1/9)", "equivalent_wavevectors": 4, "frequency_cm-1": 80, "speed_km_per_s": 6.1, "lifetime_ps": 39, "percent_of_heat": 7.0}, {"branch": 2, "at": "q = (1/5, 0, 1/9)", "equivalent_wavevectors": 4, "frequency_cm-1": 72, "speed_km_per_s": 5.7, "lifetime_ps": 29, "percent_of_heat": 4.3}, {"branch": 4, "at": "q = (0, 1/3, 1/9)", "equivalent_wavevectors": 4, "frequency_cm-1": 122, "speed_km_per_s": 8.6, "lifetime_ps": 11, "percent_of_heat": 3.9}, {"branch": 3, "at": "q = (1/5, 0, 0)", "equivalent_wavevectors": 2, "frequency_cm-1": 79, "speed_km_per_s": 8.9, "lifetime_ps": 16, "percent_of_heat": 3.5}, {"branch": 2, "at": "q = (1/5, 1/3, 1/9)", "equivalent_wavevectors": 8, "frequency_cm-1": 88, "speed_km_per_s": 5.2, "lifetime_ps": 10, "percent_of_heat": 2.3}, {"branch": 2, "at": "q = (1/5, 1/3, 0)", "equivalent_wavevectors": 4, "frequency_cm-1": 73, "speed_km_per_s": 5.3, "lifetime_ps": 16, "percent_of_heat": 2.3}, {"branch": 2, "at": "q = (0, 0, 1/9)", "equivalent_wavevectors": 2, "frequency_cm-1": 48, "speed_km_per_s": 5.7, "lifetime_ps": 24, "percent_of_heat": 2.0}], "heat_capacity_weighted_anharmonic_linewidth_percent_of_frequency": 1.3, "cubic_forces_at_classical_thermal_displacements_percent_of_harmonic": 11, "four_phonon_percent_of_heat_carrying_phonons_scattering": 11, "tunnelling_percent_of_conductivity": 6}, "ground_state": {"method": "r²SCAN+U", "program": "dft", "energy_above_hull_meV_per_atom": 0, "magnetic_order": "ferromagnetic", "kind_of_order_is_decided_in_this_method": false}, "notes_on_the_results": {"notes": ["The conductivity would be 18% higher without four-phonon scattering, and unchanged in the relaxation-time approximation.", "Our own correction for the longest sound waves, which phono3py's mesh samples poorly, gives 16% of the conductivity.", "The grains' walls are taken to scatter every phonon. The conductivity in grains includes 0.62 W/(m K) of tunnelling, which was calculated again with the walls' scattering added to the modes' widths. The values by axis within one grain include tunnelling.", "Tunnelling isn't calculated again for the mean values without four-phonon scattering and with one isotope of each element, but is held at 0.62 W/(m K).", "By the fitted force constants, the lowest optical mode at Γ is 106 cm⁻¹, with 91% of its kinetic energy on Ca; and the lowest mode of the waves that double the cell, at q = (0, 0, 1/2), is 79 cm⁻¹, moving the atoms mostly along a, with 55% of its kinetic energy on Ca and 39% on O (22% on O1 and 14% on O3). A mode can be low because its atoms are heavy, so these shares needn't show which atom is held most loosely.", "A separate calculation of its harmonic spectrum, by frozen waves, found no imaginary mode at its own wavevectors.", "The remaining notes are on the crystal's structure and ground state.", "The magnetic order is undecided, since the lowest states are too close to rank with confidence.", "The gap depends on the order: in r²SCAN+U and on the same k-points, another state, with opposed spins and no net moment, has a gap that is 0.41 eV wider."]}, "run_times": {"this_property": ["Drawing of randomly displaced supercells: 2 s on 4 vCPUs (Intel Xeon).", "r²SCAN+U single point, 62 runs (spin-polarised): from 9 s (72 atoms, 2×2×2 k-mesh) to 52 s (96 atoms, 12 k-points) on 16 vCPUs (AMD EPYC), summing to 22 min.", "PBEsol+U single point (24 atoms, 54 k-points, spin-polarised): 13 s on 4 vCPUs (AMD EPYC).", "PBEsol+U single point (24 atoms, 224 k-points, spin-polarised): 12 s on 16 vCPUs (AMD EPYC).", "PBEsol+U relaxation (24 atoms, 54 k-points, spin-polarised, 6 steps): 10 s on 16 vCPUs (AMD EPYC).", "PBEsol+U single point with band energies, 2 runs (24 atoms, 224 k-points, spin-polarised): 16 s (bands at 17 k-points) and 18 s (bands at 71 k-points) on 16 vCPUs (AMD EPYC).", "PBEsol+U DFPT permittivity and Born charges with their ground state (24 atoms, 72 k-points, further k-points of its own for the field's response, spin-polarised): 41 s on 16 vCPUs (AMD EPYC).", "phono3py and FourPhonon, phonon Boltzmann transport with three-phonon scattering and randomly sampled four-phonon processes, after a fit of force constants to given forces (24 atoms, 270 three-phonon q-points): 4.2 min on 16 vCPUs (AMD EPYC).", "Together these used 7.5 vCPU-hours."]}}